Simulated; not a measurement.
{"formula": "ZnMoO4", "space_group": "P-1", "property": "the electronic and static permittivities, Born charges and optical vibrations at Γ", "method": {"name": "the dielectric response, starting from the crystal as relaxed in r²SCAN", "program": "our DFT code", "run_in": "r²SCAN", "as_run": ["Our DFT code calculated the response to a field and the vibrations at Γ by perturbation theory in r²SCAN, for the relaxed crystal."], "by_quantity": ["birefringence: r²SCAN, of the electrons alone, at long wavelengths; in size", "refractive index: r²SCAN, of the electrons alone, at long wavelengths"], "in_general": "Perturbation theory gives the electronic permittivity and, except in most magnets, the Born charges. Where it can't take the ground state's functional, another stands in. Harmonic vibrations give the ions' part. Against measurements, r²SCAN's electronic permittivity was typically 5% off (HSE06's 2%), at worst 31% high or 66% low, and the top frequency 3%. Across 120 crystals, r²SCAN's static permittivity was typically 4% off below 20, and 21% above. Our DFT code gives the electrons' response and force constants. A repeat uses VASP. Our own scripts take slopes where runs give only forces or Berry phases, impose symmetry and sum rules, find the modes, and apply Gonze and Lee's formulas."}, "notes": ["Our DFT code calculated the response to a field and the vibrations at Γ by perturbation theory in r²SCAN, for the relaxed crystal."], "structure": {"cell": {"a": 6.955, "b": 8.341, "c": 9.695, "alpha": 96.59, "beta": 107.03, "gamma": 101.72}, "sites": [["Zn", "2i", 0.0321, 0.1144, 0.2875], ["Zn", "2i", 0.2537, 0.6951, 0.91], ["Zn", "2i", 0.4661, 0.3054, 0.512], ["Mo", "2i", 0.0224, 0.2962, 0.625], ["Mo", "2i", 0.3003, 0.3969, 0.1602], ["Mo", "2i", 0.4944, 0.0111, 0.2434], ["O", "2i", 0.0221, 0.123, 0.7143], ["O", "2i", 0.0486, 0.268, 0.143], ["O", "2i", 0.1424, 0.272, 0.4837], ["O", "2i", 0.1519, 0.4805, 0.753], ["O", "2i", 0.235, 0.7011, 0.4613], ["O", "2i", 0.2545, 0.5618, 0.0725], ["O", "2i", 0.2642, 0.8668, 0.7625], ["O", "2i", 0.3398, 0.9048, 0.07], ["O", "2i", 0.3506, 0.1374, 0.3179], ["O", "2i", 0.441, 0.2892, 0.0768], ["O", "2i", 0.4466, 0.4776, 0.3501], ["O", "2i", 0.4498, 0.1345, 0.6462]], "relaxed_in": "r²SCAN", "starting_structure": "a measured one from the Crystallography Open Database"}, "values": {"electronic_permittivity": 3.55, "static_permittivity": 8.5, "refractive_index": 1.883, "birefringence": 0.063, "lowest_optical_vibration_at_Γ_in_cm⁻¹": 53, "highest_vibration_at_Γ_without_the_longitudinal_shift_in_cm⁻¹": 996, "highest_vibration_at_Γ_with_the_longitudinal_shift_in_cm⁻¹": 1004}, "notes_on_the_results": {"notes": ["Electronic permittivity ε∞, with the ions held: principal values of 3.42, 3.56 and 3.66, with a mean of 3.55. Well below the gap and above the vibrations, the mean gives a refractive index of 1.883, and the birefringence is 0.063.", "Born charges in e, as means over directions, with their range over an element's sites: Zn +2.60 to +3.10, Mo +3.78 to +4.17, O −2.01 to −1.47.", "Static permittivity, with the ions free and the cell held: principal values of 7.51, 8.76 and 9.30, with a mean of 8.52. Of the 4.97 that the ions add to the mean, 0.72 comes from the vibration at 157 cm⁻¹ (kinetic energy 48% Zn and 44% O) and 0.46 from that at 160 cm⁻¹ (54% Zn and 37% O). The lowest vibration that adds 0.1 or more is at 130 cm⁻¹ (45% Zn, 37% O and 17% Mo), and adds 0.22. The polar vibrations' mean frequency, weighted by what each adds and taken over inverse squares, is 191 cm⁻¹. That leaves out those under 100 cm⁻¹, which together add only 0.10.", "Optical vibrations at Γ, without the longitudinal shift, run from 53 to 996 cm⁻¹, and number 105. The lowest one's kinetic energy is 39% Mo, 38% O and 23% Zn, and the highest one's 89% O and 11% Mo. With the field that a long polar wave brings, the highest frequency in any direction is 1004 cm⁻¹."]}, "run_times": {"this_calculation": ["Our DFT code, r²SCAN DFPT Γ-point phonons, permittivity and Born charges with their ground state (36 atoms, 24 k-points, further k-points of its own for the field's response): 2.0 min on 16 vCPUs (AMD EPYC)."]}}